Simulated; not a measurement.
{"formula": "Nb3PtN", "space_group": "Cmcm", "property": "orbital make-up of the electronic states", "method": {"name": "r²SCAN, with Löwdin's projections of the states", "program": "our DFT code", "known_error": "In our tests on 61 crystals, our DFT code and VASP agreed within 0.05 eV on a centre and 1 point on a share nine times in ten, but another choice of orbitals often changes a share by 10 to 60% of itself, and typically moves a centre by 0.1 eV, or by 0.3 for an early metal's d and 0.7 for a metal's p."}, "notes": ["Our DFT code projects the states on free atoms' orbitals, made orthogonal by Löwdin's method, and our own script averages over energy, so counts and shares are approximate.", "A shell's centre is the mean energy of the middle 80% of its filled states, over all its element's atoms, and its marks are the means around their 10% and 90% points. Its count includes its share of the bonds, so a formally empty shell has one too.", "What a shell has below the lowest energy that is counted, as in the 2s bands of N, O and F, is left out, so its count can be short.", "Energies are from the Fermi level, and states are counted down to −12 eV. A shell may have gaps between its marks, so its centre is a mean and needn't be a level. Weight in a distant band can pull a mark far out, and the centre too.", "Densities of states are of both spins, and are converged to about 5%, except beside narrow peaks and in dips. Those at the Fermi level are averaged over about 0.1 eV, so beside a steep edge they take in its tail.", "The rest of the states lies in shells that aren't named, such as most elements' outer s, or in no orbital, as between the atoms. Most metals' empty p shells aren't projected on, so their neighbours' counts and shares take in part of that weight.", "These states are calculated without spin–orbit coupling, which would split Pt 5d."], "values": {"filled_shells": {"Nb 4d": {"electrons_per_atom": 4.0, "centre_eV": -2.84, "lower_mark_eV": -6.4, "upper_mark_eV": -0.4}, "Pt 5d": {"electrons_per_atom": 8.8, "centre_eV": -4.22, "lower_mark_eV": -5.2, "upper_mark_eV": -1.9}, "N 2p": {"electrons_per_atom": 4.0, "centre_eV": -6.2, "lower_mark_eV": -7.3, "upper_mark_eV": -3.9}}, "states_at_the_fermi_level_per_eV_per_atom": 0.71, "mean_states_per_eV_per_atom_in_ranges_from_the_fermi_level": {"−1.5 to 0 eV": 0.67, "−0.3 to 0 eV": 0.74, "0 to 0.3 eV": 0.74, "0 to 1.5 eV": 0.69}, "shares_at_the_fermi_level_percent": {"Nb 4d": 77, "Pt 5d": 12, "N 2p": 2, "the rest": 8}, "states_at_the_fermi_level_per_eV_per_atom_of_its_element": {"Nb 4d": 0.91, "Pt 5d": 0.44, "N 2p": 0.065}}, "structure": {"cell": {"a": 3.206, "b": 10.834, "c": 8.584}, "sites": [["Nb", "4c", 0, 0.0372, 0.25], ["Nb", "8f", 0, 0.3719, 0.044], ["Pt", "4c", 0, 0.7481, 0.25], ["N", "4a", 0, 0, 0]], "relaxed_in": "r²SCAN", "starting_structure": "a calculated one from the Alexandria database"}, "ground_state": {"method": "r²SCAN", "program": "our DFT code", "energy_above_hull_meV_per_atom": 74, "magnetic_order": "none"}, "notes_on_the_results": {"notes": ["Within 1.5 eV of the Fermi level the density of states, per eV and atom and averaged over about 0.1 eV, is highest (0.88) at +1.05 eV. Within 1.5 eV of the Fermi level it is lowest (0.46) at +0.70 eV."]}, "run_times": {"this_property": ["Our DFT code, r²SCAN single point with density of states (10 atoms, 576 k-points, 3,528-point k-mesh for the density of states): 34 s on 16 vCPUs (AMD EPYC)."]}}